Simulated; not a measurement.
{"formula": "CaRh3C", "space_group": "Pm-3m", "property": "plasma frequency and Fermi velocity", "method": {"name": "r²SCAN", "program": "The DFT code and BoltzTraP2 26.3.1", "known_error": "In our tests on 28 metals, its plasma frequencies missed the measured ones by 13% in the median and were mostly too high, most of all in the magnets Fe and FeSn, at 1.7 and 2.6 times the measured."}, "notes": ["BoltzTraP2 interpolated the bands from 280 irreducible k-points. The sums over the Fermi surface are at 300 K, without spin–orbit coupling. The plasma frequency is Drude's, unscreened. All electrons are taken to have one mean free path λ, which isn't calculated. Correlations that make electrons heavier are left out.", "These are the figures of the magnetic order that is given, and can change much with that order."], "caution": "The crystal's structure or ground state is in some doubt; see the notes after the results.", "values": {"plasma_frequency_eV": 4.15, "rms_fermi_velocity_1e5_m_per_s": 3.56, "resistivity_times_mean_free_path_1e-16_ohm_m2": 11.6, "spin_polarisation_of_current_percent": -17}, "structure": {"cell": {"a": 4.133}, "sites": [["Ca", "1a", 0, 0, 0], ["Rh", "3c", 0, 0.5, 0.5], ["C", "1b", 0.5, 0.5, 0.5]], "relaxed_in": "r²SCAN", "starting_structure": "a calculated one, made by putting other elements into a structure from the Materials Project or the Crystallography Open Database and relaxing it with the learned potential PET-OMat"}, "ground_state": {"method": "r²SCAN", "program": "dft", "energy_above_hull_meV_per_atom": 0, "magnetic_order": "ferromagnetic", "kind_of_order_is_decided_in_this_method": false}, "notes_on_the_results": {"notes": ["The mean plasma frequency is 2.68 eV for the majority spin and 3.17 eV for the minority spin, which add in squares. In these sums the two spins have 0.37 and 0.37 states per eV and atom, with root-mean-square velocities of 3.25 and 3.85 × 10⁵ m/s. With one relaxation time, the current's spin polarisation is 17%, in favour of the minority spin.", "The remaining notes are on the crystal's structure and ground state.", "The magnetic order is undecided, since the lowest states are too close to rank with confidence. DFT often gives a metal weak moments that the real one lacks, so this one's may not be real."]}, "run_times": {"this_property": ["r²SCAN single point with band energies, 2 runs (5 atoms, 1,372 k-points, spin-polarised): 12 s (bands at 56 k-points) and 16 s (bands at 110 k-points) on 4 vCPUs (AMD EPYC).", "r²SCAN single point with band energies, 3 runs (5 atoms, 1,372 k-points, spin-polarised): from 8 s (bands at 280 k-points) to 12 s (bands at 320 k-points) on 16 vCPUs (AMD EPYC), summing to 32 s.", "BoltzTraP2, band interpolation and Boltzmann transport, 3 runs (5 atoms, 12 bands): from 11 s (56 irreducible k-points) to 12 s (280 irreducible k-points) on 4 vCPUs (Intel Xeon), summing to 34 s.", "Together these used 13 vCPU-minutes."]}}